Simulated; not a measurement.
{"formula": "LiBaCoH6", "space_group": "P312", "property": "refractive index and optical absorption", "method": {"name": "r²SCAN by independent particles, moved to HSE06's gap, without excitons, local fields, phonons or spin–orbit coupling", "program": "dft"}, "notes": ["The onsets share the error of HSE06's gap. In our tests on eight compounds of Cr, Fe, Co or Ni without moments, HSE06's gap was always wider than the measured one, by 0.5 to 2.3 eV, about as much as it lay above plain r²SCAN's.", "Coordinates of k are in the reciprocal axes of the conventional cell.", "The remaining notes are on the crystal's structure and ground state.", "The gap in r²SCAN is typically 20 to 30% too narrow, by our tests."], "caution": "Some of these results are doubtful; see the notes after them.", "values": {"refractive_index_at_long_wavelengths": 1.91, "electronic_permittivity": 3.64, "refractive_index_at_589_nm": 1.96, "refractive_index_at_589_nm_by_polarisation": {"across c": 1.95, "along c": 1.99}, "birefringence_at_long_wavelengths": 0.035, "birefringence_at_589_nm": 0.039, "abbe_number": 24, "onset_of_direct_absorption_at_1_per_μm_eV": 3.78, "onset_above_band_gap_eV": 0.45, "onset_of_direct_absorption_at_10_per_μm_eV": 4.62, "direct_absorption_at_589_nm_per_μm": 0, "efficiency_of_an_ideal_solar_cell_0.5_μm_thick_by_direct_absorption_percent": 0.3}, "structure": {"cell": {"a": 4.832, "c": 4.978}, "sites": [["Li", "1a", 0, 0, 0], ["Ba", "1d", "1/3", "2/3", 0.5], ["Co", "1e", "2/3", "1/3", 0], ["H", "6l", 0.3935, 0.1003, 0.8183]], "relaxed_in": "r²SCAN", "starting_structure": "a calculated one from the Alexandria database"}, "ground_state": {"method": "r²SCAN", "program": "dft", "energy_above_hull_meV_per_atom": 59, "magnetic_order": "none"}, "notes_on_the_results": {"notes": ["The shift to HSE06's gap, of 1.77 eV, is probably set by d or f levels. It would then be false for the other transitions, and this spectrum far from the real one.", "Every transition is moved up by 1.77 eV, which makes the least direct gap 3.74 eV, as in HSE06. The band gap in HSE06 is 3.33 eV, and without phonons nothing is absorbed between the two.", "The transition across r²SCAN's least direct gap, at a point near k = (0.33, 0.33, 0.33), is forbidden or nearly so: its Kane energy 2|p|²/m is under 0.01 eV. The first transition at that point whose mean Kane energy is 1 eV or more lies 2.33 eV higher.", "Up to 11 eV, the mean ε₂, smoothed by 0.1 eV, has peaks of 0.95 at 4.6 eV, 6.6 at 6.4 eV, 5.3 at 7.1 eV and 6.5 at 7.9 eV.", "Spin–orbit coupling, which is left out, narrows the band gap by 0.06 eV, and may move the onsets by as much.", "If this gap lies between the filled and the empty d levels of Co, HSE06 may overstate it, since in pyrite it sets such levels over 1 eV farther apart than GW does (Zhang and Jiang, 2021, Front. Chem. 9, 747972). The onsets would then be too high, and the index too low."], "on_the_method": {"known_error": "In our test on pyrite, in which so large a shift was set by d levels, this method put the edge of absorption over 1 eV too high."}}, "run_times": {"this_property": ["HSE06 single point with band energies (9 atoms, 5×5×5 k-mesh, bands at 7 k-points): 19 s on 16 vCPUs (Intel Xeon).", "r²SCAN single point with independent-particle optics (9 atoms, 6×6×6 k-mesh, 53 bands, k·p interpolation between the k-points): 28 s on 4 vCPUs (AMD EPYC).", "r²SCAN single point with independent-particle optics (9 atoms, 6×6×6 k-mesh, 1 k-point for the optics, 23 empty bands): 10 s on 4 vCPUs (AMD EPYC).", "Together these used 7.6 vCPU-minutes."]}}